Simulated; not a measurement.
{"formula": "ZrPtCuSi2", "space_group": "I-4m2", "property": "optical response and colour of a metal", "method": {"name": "r²SCAN", "program": "dft", "known_error": "In our tests on 21 metals, its reflectance near 633 nm missed the measured one by 4 percentage points in the median, but by 19 to 28 in copper, TiN and AuAl₂, and in an earlier test by 38 in VN."}, "notes": ["The spectrum is that of independent particles, without local fields or spin–orbit coupling. The free electrons' damping isn't calculated, but taken as 0.1 eV. The transitions between bands are smeared by 0.1 eV, and their lifetimes, which would smooth peaks and dips, are left out.", "A reflectance is a flat surface's at normal incidence, and the colour is that of its mirror reflection in daylight. They and ε are means over polarisations. The film is free-standing and has that mean ε, and the sunlight is AM1.5G. The sphere is far smaller than the wavelength, and a value for a range is a mean over photon energy. The dip is the lowest clear local minimum from 390 to 750 nm, and its place is only rough.", "r²SCAN puts the filled d bands of Cu too high, so any transitions from them begin too low, in a true metal by some tenths of an eV.", "The lowest plasmon is taken as the first energy at which ε₁ rises through zero with an ε₂ under 2, or under 5 if that zero is sharp. The strongest peak of energy loss can lie far higher. Over 8 eV ε₁ often grazes zero, so the plasmon can be many eV wide, and another zero could have counted. Its energy hasn't been tested against measurement."], "structure": {"cell": {"a": 3.846, "c": 10.23}, "sites": [["Zr", "2a", 0, 0, 0], ["Pt", "2c", 0, 0.5, 0.25], ["Cu", "2d", 0, 0.5, 0.75], ["Si", "4e", 0, 0, 0.3885]], "relaxed_in": "r²SCAN", "starting_structure": "a guess, made by putting other elements into another crystal's structure, and relaxing or resizing it with learned potentials"}, "values": {"unscreened_plasma_energy_of_free_electrons_eV": 4.15, "least_unscreened_plasma_energy_over_polarisations_eV": 4.05, "polarisation_of_plasmon_and_onset": "none, as they are those of the mean ε", "lowest_plasmon_eV": 19.38, "interband_onset_eV": null, "reflectance_percent": {"450 nm": 51, "550 nm": 52, "633 nm": 50, "650 nm": 49}, "permittivity_at_633_nm": {"ε1": 9.5, "ε2": 22}, "dip_in_reflectance": {"wavelength_nm": 690, "reflectance_percent": 48}, "interband_ε2": {"0.5 eV": 35, "0.75 eV": 48, "1 eV": 31, "1.25 eV": 20, "1.5 eV": 18, "2 eV": 22, "3 eV": 15, "5 eV": 10}, "colour_CIELAB": {"L*": 77, "a*": -2, "b*": 1, "C*": 2}, "sunlight_absorbed_by_an_opaque_piece_percent": 45, "daylight_through_a_10_nm_film_percent": 20, "width_of_hyperbolic_range_eV": 0.0, "absorption_of_a_small_sphere_in_water_um2_per_um3": {"400 to 700 nm": 13, "700 to 1350 nm": 6.0}, "mean_interband_ε2_from_800_to_2500_nm": 32}, "ground_state": {"method": "r²SCAN", "program": "dft", "energy_above_hull_meV_per_atom": 0, "magnetic_order": "none"}, "notes_on_the_results": {"notes": ["The free electrons' plasma energy is 4.15 eV (4.2 across c and 4.0 along c). The mean ε₁ first rises through zero at 0.54 eV, but with an ε₂ of 53 that is too damped to count as a plasmon. The lowest zero that is sharp, or has little loss, is the plasmon at 19.38 eV.", "Up to 8 eV, the mean ε₂ of the transitions between bands has local peaks of 54 at 0.7 eV and 23 at 2.1 eV. It is already over 1 at 0.3 eV, the lowest energy that is looked at, so no onset is given. A clear window, in which it stays under 1 just above the plasmon, is looked for only where the plasmon lies under 5 eV.", "At 633 nm, depending on the polarisation, it reflects 52% across c and 47% along c, a contrast of 4 points by the unrounded values.", "The absorption of a small sphere of it in water has no strong, clear peak between 0.5 and 5 eV, but rises to 47 μm² per μm³ by 5 eV. The sphere's plasmon needs ε₁ near −3.5 and a small ε₂.", "From 2.56 eV to 4.59 eV, ε₁ is negative for one polarisation and positive for another, and that is the widest of several such stretches. But to count as hyperbolic it has to be larger in size than ε₂ in both, and no such range is 0.05 eV wide. Within that stretch it comes nearest at 3.96 eV, where ε is −2.9 + 11i across c and 3.8 + 10i along c."]}, "run_times": {"this_property": ["r²SCAN single point with independent-particle optics (5 atoms, 864 k-points, 34 empty bands, k·p interpolation between the k-points): 5.8 min on 4 vCPUs (AMD EPYC)."]}}